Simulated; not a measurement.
{"formula": "SnGe2Se3", "space_group": "P2_1/m", "property": "Mössbauer parameters", "of": {"nucleus": "119Sn"}, "method": {"name": "r²SCAN+rVV10", "program": "dft", "known_error": "In our tests its isomer shifts missed 27 measured ones by 0.12 mm/s on average, and its splittings were typically a quarter off, and too large for tin(II)."}, "notes": ["The parameters are for atoms at rest. Velocities are for the γ ray of 23.87 keV. The splitting has the sign of eQVzz, for the excited level's tabulated quadrupole moment Q of −132 mb (Stone, IAEA, INDC(NDS)-0833, 2021).", "The isomer shift is against CaSnO₃ or SnO₂, from the density at the nucleus by a straight line that is fitted to the measured shifts of 27 sites. How well it ranks similar crystals hasn't been tested.", "Spin–orbit coupling is left out, which can move the gradients at and beside Sn. In our tests it moved some heavy elements' by next to nothing, and Bi's in Bi₂Se₃ by over half."], "caution": "The crystal's structure or ground state is in some doubt; see the notes after the results.", "values": {"sites": {"Sn": {"isomer_shift_mm_per_s": 2.93, "quadrupole_splitting_mm_per_s": 1.17, "Vzz_1e21_V_per_m2": -13.1, "asymmetry": 0.71, "Vzz_axis": "along c"}}}, "structure": {"cell": {"a": 6, "b": 3.886, "c": 13.131, "beta": 96.93}, "sites": [["Sn", "2e", 0.015, 0.25, 0.2469], ["Ge", "2e", 0.5082, 0.25, 0.9146], ["Ge", "2e", 0.8414, 0.25, 0.5768], ["Se", "2e", 0.0838, 0.25, 0.8946], ["Se", "2e", 0.2548, 0.25, 0.5499], ["Se", "2e", 0.4578, 0.25, 0.2115]], "relaxed_in": "r²SCAN+rVV10", "starting_structure": "a calculated one from the Alexandria database"}, "ground_state": {"method": "r²SCAN+rVV10", "program": "dft", "energy_above_hull_meV_per_atom": 43, "magnetic_order": "none"}, "notes_on_the_results": {"notes": ["By Löwdin's projections, Sn's valence shell holds 1.66 s and 1.96 p electrons, of which the p orbital along the axis of Vzz holds 0.75 electrons, and the two across it 0.61 each on average. These counts move charge from anions to cations, so they compare only between sites with like neighbours, and to about 0.03 electron. In our tests an imbalance of under 0.2 electron followed the gradient poorly. In a few test crystals an s electron was worth about +3.6 mm/s of shift, and a p electron −0.4.", "The remaining notes are on the crystal's structure and ground state.", "In r²SCAN+rVV10, a gap as narrow as this crystal's is often half the real one, or less."]}, "run_times": {"this_property": ["r²SCAN+rVV10 single point with electric field gradients (12 atoms, 140 k-points): 11 s on 16 vCPUs (AMD EPYC).", "r²SCAN+rVV10 single point (12 atoms, 140 k-points): 16 s on 16 vCPUs (AMD EPYC).", "Together these used 7.2 vCPU-minutes."]}}